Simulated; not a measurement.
{"formula": "CaBi2HfO6", "space_group": "R3", "property": "point defect", "of": {"defect": "Cr on Hf's site"}, "method": {"name": "r²SCAN supercell at one k-point, searched from several starting structures in PBEsol, relaxed in VASP, given its energies by single points in our DFT code, corrected for its size, and set against HSE06's band edges", "program": "VASP 6.6.1 for the supercells' structures, with our DFT code for their energies, our DFT code for the band edges and the permittivity, and pydefect 0.10.1 for the correction", "known_error": "Twenty-nine levels of Ti to Cu, nearly all in tetrahedral semiconductors, were 0.2 eV from measured ones on average, but both in gaps of over 3.5 eV were 0.8 too high; formation energies were 0.5 eV off for Schottky and Frenkel pairs, nearly all in halides, and a like calculation of neutral oxygen vacancies was 0.8 eV off. All those tests but the oxygen vacancies' had VASP's energies for the supercells, and not our DFT code's. The cells weren't relaxed again in our DFT code, which would usually change the energies only slightly. A capture's relaxation and emission peak are more sensitive to that."}, "notes": ["Charges from +2 to −4 were calculated, in a supercell of 60 atoms whose images lie 10.3 Å apart. There, at one mean-value k-point, away from Γ, VASP relaxed 44 defect structures with PBEsol, and then, with r²SCAN, the best at each charge that the defect held. A relaxation stops, often at its first step in the second functional, once it is predicted to gain under 4 meV more in the first or 8 meV in the second, and that gain is counted. One that runs out of steps may have up to 50 meV left. The size correction (after Kumagai and Oba) uses a static permittivity of 24 to 36 by axis.", "The remaining notes are on the crystal's structure and ground state.", "With spin–orbit coupling a gap in r²SCAN is usually too narrow, so it needn't be nearer the real one than the gap without."], "caution": "Some of these results are doubtful; see the notes after them.", "values": {"host_band_gap_eV": 4.29, "stable_charges": [2, 1, 0, -1, -4], "further_charges_may_be_stable": true, "transition_levels": [{"charges": "+2/+1", "above_valence_band_eV": 1.39, "below_conduction_band_eV": 2.9}, {"charges": "+1/0", "above_valence_band_eV": 1.48, "below_conduction_band_eV": 2.8}, {"charges": "0/-1", "above_valence_band_eV": 1.59, "below_conduction_band_eV": 2.7}, {"charges": "-1/-4", "above_valence_band_eV": 3.45, "below_conduction_band_eV": 0.84}], "formation_energy_with_fermi_level_at_valence_band_top_eV": {"+2": -2.21, "+1": -0.82, "0": 0.66, "-1": 2.25, "-2": 6.14, "-3": 9.16, "-4": 12.59}, "formation_energy_with_fermi_level_in_mid_gap_eV": 0.11, "growth_for_these_energies": {"favours_the_defect": "most", "chemical_potentials_from_elements_at_0_K_eV": {"Cr": -3.85, "Hf": -8.45}, "in_equilibrium_with": ["the phases into which the crystal would decompose, in its place", "solid Bi₂O₃ from the Materials Project", "solid CaHfO₃ from the Materials Project", "solid CaBi₂O₄ from the Materials Project", "solid Bi₁₄CrO₂₄ from the Materials Project", "solid CaCr₂O₄ from the Materials Project"]}, "unpaired_electrons": {"+2": 0, "+1": 1, "0": 2, "-1": 3, "-4": null}, "capture_of_a_carrier": {"charge_before": 0, "captures": "electron", "zero_phonon_line_eV": 2.7, "relaxation_energy_eV": 1.15, "mean_phonon_energy_meV": 64, "huang_rhys_factor": 18.0, "classical_barrier_to_nonradiative_capture_eV": 0.52, "emission_peak_if_radiative_eV": 1.55, "emission_width_at_300_K_eV": 0.69}}, "structure": {"cell": {"a": 5.913, "c": 14.847}, "sites": [["Ca", "3a", 0, 0, 0], ["Bi", "3a", 0, 0, 0.2172], ["Bi", "3a", 0, 0, 0.7148], ["Hf", "3a", 0, 0, 0.5053], ["O", "9b", 0.0123, 0.4195, 0.78], ["O", "9b", 0.0284, 0.7519, 0.6079]], "relaxed_in": "r²SCAN", "starting_structure": "a calculated one from the Alexandria database"}, "ground_state": {"method": "r²SCAN", "program": "our DFT code", "energy_above_hull_meV_per_atom": 54, "magnetic_order": "none"}, "notes_on_the_results": {"notes": ["Aligned by the mean electrostatic potential, HSE06's valence-band top lies 0.50 eV below r²SCAN's, and its conduction-band bottom 0.19 eV above r²SCAN's, whose gap is 3.59 eV with the supercell's settings. These values leave out spin–orbit coupling, which narrows the ground state's gap by 0.59 eV. Unless it is said below, a deep level stays put while those edges move, so its depth changes by that edge's shift.", "The formation energies and levels are from single points in our DFT code with r²SCAN, at the same k-point, on the structures that VASP relaxed: the perfect cell's and the defect's at charges of +2, +1, 0, −1, −2, −3 and −4. The elements' energies are our DFT code's too, as the chemical potentials are. The structures, the spins, the orbitals that decide which states count and the relaxation that follows a capture are VASP's. So are r²SCAN's own gap and band edges above, and the energy by which the perfect crystal traps a carrier, which therefore compares only roughly with the energies here.", "The level (−1/−4) takes more than one electron at once (negative U), and there the charge −2 lies 0.44 eV higher and −3 lies 0.02 eV higher.", "At a charge of +2, it has 6 O at 1.68 to 2.12 Å, where Hf had 6 O at 2.04 to 2.18 Å. At a charge of +1, with one unpaired electron and 84% of the atoms' spin on one Cr, it has 6 O at 1.70 to 2.12 Å, where Hf had 6 O at 2.04 to 2.18 Å. At a charge of 0, with two unpaired electrons and 90% of the atoms' spin on one Cr, it has 6 O at 1.82 to 2.09 Å, where Hf had 6 O at 2.04 to 2.18 Å. At a charge of −1, with three unpaired electrons and 96% of the atoms' spin on one Cr, it has 6 O at 2.02 to 2.05 Å, where Hf had 6 O at 2.04 to 2.18 Å. At a charge of −4, with two unpaired electrons and 78% of the atoms' spin on one Cr, it has 6 O at 1.96 to 2.07 Å, where Hf had 6 O at 2.04 to 2.18 Å, and one O atom has moved 1.2 Å off its site.", "These energies put the crystal 54 meV per atom above its competing phases of other formulas, so it is taken as level with them, which narrows the chemical potentials' range or fixes them.", "At a charge of 0 the defect can capture an electron from the conduction-band bottom, which frees 2.70 eV. The atoms then move, by 3.2 amu^½ Å in mass-weighted distance, and give 1.15 eV to phonons, so the emission peaks at 1.55 eV. Of that relaxation, 0.34 eV is the correction for the cell's size, mostly for the ions' polarisation beyond it. The motion and its forces are only those within the cell. By the forces that set off that motion, the phonons' mean energy is 64 meV, and so the Huang–Rhys factor is 18. That makes the band 0.64 eV wide at half its height in the cold, and 0.69 eV at 300 K. The two states' parabolas cross 0.52 eV up, which is the classical barrier to capture without light. Any error in HSE06's gap passes into these energies. Stiff modes rule the phonons' mean energy, so the Huang–Rhys factor is a lower bound. This isn't the light of a transition within Cr's own d or f shells, which wasn't calculated. The electron is taken from its band's edge, though by this method it first traps itself in this crystal, by 0.97 eV, which would lower the zero-phonon line by as much. In our tests in GaN, this method's emission peaks were 0.15 to 0.9 eV too low.", "At a charge of 0 at least one starting structure didn't settle, or rearranged the whole cell, and is left out. Where Cr has a partly filled d or f shell, its levels are less sure, since r²SCAN misplaces such a shell. The spin isn't settled, since with four unpaired electrons the charge of −4 lies only about 0.01 eV higher than with two.", "O₂ is taken as no richer than at 1000 K and 1 bar, and all else is at 0 K. With the Fermi level less than 1.10 eV above the valence-band top, or less than 2.03 eV below the conduction-band bottom, its energy is below zero, so it would form until it had pushed the Fermi level back. No growth is in equilibrium with so unstable a crystal. Its own atoms' chemical potentials are on average 0.05 eV higher than those that are used, and one element's may be many times that, which would shift the formation energies, but not the levels.", "By this method, the last electron at a charge of −4 is bound hardly more deeply, if at all, than one that traps itself in the perfect crystal, which gains 0.97 eV with its self-interaction avoided. So it may belong or pass to the host, and that charge may not be stable. The charges +1 and 0 are stable by 0.05 eV at most, which is within this method's error, so they may not all be stable. Only the nearest neighbours are listed, so longer bonds may be left out. In such a compound of Bi, HSE06's gap may be too wide as well as too narrow, and the levels' depths err with it. The edges' error also passes into the formation energies of charged states, and of those with a shallow or localised carrier.", "The remaining notes are on the crystal's structure and ground state.", "Without spin–orbit coupling, a wide gap in r²SCAN of an oxide of Bi is typically within about 10% of the measured edge of absorption."]}, "run_times": {"this_property": ["Our DFT code, r²SCAN single point (10 atoms, 4×4×4 k-mesh): 7 s on 4 vCPUs (AMD EPYC).", "Our DFT code, HSE06 single point with band energies (10 atoms, 50 k-points, bands at 2 k-points): 36 s on 16 vCPUs (AMD EPYC).", "Our DFT code, r²SCAN single point with band energies (10 atoms, 5×5×5 k-mesh, bands at 4 k-points): 10 s on 4 vCPUs (AMD EPYC).", "Our DFT code, r²SCAN DFPT Γ-point phonons, permittivity and Born charges with their ground state (10 atoms, 4×4×4 k-mesh, further k-points of its own for the field's response): 26 s on 16 vCPUs (AMD EPYC).", "pydefect, finite-size charge corrections, 45 runs: 2 to 4 s each on 4 vCPUs, summing to 1.7 min.", "Our DFT code, r²SCAN single point, 8 runs (60 atoms, 1 k-point): from 35 s (charged cell) to 85 s (spin-polarised, charged cell) on 4 vCPUs (Intel Xeon), summing to 8.8 min.", "Its runs, timed or not, include those on the perfect crystal, and any on an element, but not those behind its hull of competing phases."]}}